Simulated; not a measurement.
{"formula": "NaBaScF6", "space_group": "P-31c", "property": "effective masses", "method": {"name": "r²SCAN without spin–orbit coupling or phonons, as the bare bands' conductivity masses, averaged over each edge's carriers at 300 K", "program": "The DFT code and BoltzTraP2 26.3.1"}, "notes": ["A carrier's mass is the harmonic mean over directions.", "The distance to the next band is the least at one k-point, among the states within 0.1 eV of the edge.", "A density-of-states mass gives the effective density of states at 300 K, and can lie under the conductivity mass where a band isn't parabolic.", "The remaining notes are on the crystal's structure and ground state.", "The gap of a halide in r²SCAN is typically 25 to 35% too narrow, by our tests."], "caution": "Some of these results are doubtful; see the notes after them.", "structure": {"cell": {"a": 5.689, "c": 10.902}, "sites": [["Na", "2c", "1/3", "2/3", 0.25], ["Ba", "2b", 0, 0, 0], ["Sc", "2d", "2/3", "1/3", 0.25], ["F", "12i", 0.0327, 0.3823, 0.6451]], "relaxed_in": "r²SCAN", "starting_structure": "a calculated one from the Alexandria database"}, "values": {"electron_mass_mₑ": 7.4, "electron_masses_by_direction_mₑ": {"in the ab plane": 7.1, "along c": 7.9}, "electron_density_of_states_mass_mₑ": 3.2, "effective_density_of_conduction_states_at_300_K_per_cm3": 1.4e+20, "conduction_bottom_at": "Γ", "distance_to_the_next_conduction_band_eV": 0.05, "hole_mass_mₑ": 14, "hole_masses_by_direction_mₑ": {"in the ab plane": 18, "along c": 11}, "hole_density_of_states_mass_mₑ": 25, "effective_density_of_valence_states_at_300_K_per_cm3": 3.1e+21, "valence_top_at": "M", "distance_to_the_next_valence_band_eV": 0.0}, "ground_state": {"method": "r²SCAN", "program": "dft", "energy_above_hull_meV_per_atom": 39, "magnetic_order": "none"}, "notes_on_the_results": {"notes": ["The valence band comes within 0.02 eV of its top at Γ too.", "A check of the slopes at some points suggests that the interpolation makes the holes about 12% too heavy."], "on_the_method": {"known_error": "We have no test on bands as narrow as its electrons' and holes', whose masses depend strongly on the functional, and whose real carriers often hop as small polarons."}}, "run_times": {"this_property": ["r²SCAN single point with band energies, 5 runs (18 atoms, 48 k-points): from 6 s (bands at 35 k-points) to 26 s (bands at 320 k-points) on 16 vCPUs, summing to 66 s.", "BoltzTraP2, band interpolation and Boltzmann transport (18 atoms, 23 bands, 240 irreducible k-points): 8 s on 4 vCPUs (AMD EPYC).", "Together these used 18 vCPU-minutes."]}}